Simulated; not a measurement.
{"about": "The threshold displacement energy is the least kinetic energy that one atom of a crystal has to be given for a defect to be left behind. It decides which ions and electrons damage the crystal in plasma etching, ion implantation and electron microscopy, and it depends strongly on the direction of the kick. This record gathers one atom's thresholds in all the directions that were calculated, each of which has a record of its own. Simulators of implantation and radiation damage take the mean over directions. The damage may be among any of the crystal's elements, and not only the struck one.", "case": "N on a threefold axis, bonded to 3 Si, in Si3N4 (β-Si₃N₄ structure)", "method": "Born–Oppenheimer molecular dynamics in r²SCAN, in VASP (plane waves to 400 eV, the PAW files Si_GW, N_GW_new, the Γ point alone, no spin, and Gaussian smearing of 0.1 eV), in a cell of 182 atoms at the lattice constants of r²SCAN. One atom of the relaxed crystal is given the kick, and our own velocity Verlet integrator moves the atoms on VASP's forces. Friction on the half of the atoms that lie farthest from the kick stands in for the rest of the crystal. A trajectory ends once every atom is back on a site of its own element, though not necessarily its first one, or once the damage has stopped changing. What is left is then relaxed, and counts as damage if an atom is still out of place and the cell lies over 0.5 eV above the perfect one. The kick is raised in strides of 20%, or more while no atom gets far, and the first stride that leaves damage is halved. Where an atom first went over 1.8 bonds and came back, at under two thirds of the threshold, the kicks 9.5% on either side are tried too.", "limits": "The nuclei are classical and start at rest, with no thermal or zero-point motion, which would blur the threshold. The electrons stay in their lowest state without spin, so excited states and doping play no part. The cell as a whole is neutral, though a vacancy and an interstitial in it can take opposite charges. Damage counts as lasting if it's still there at the end, however small the barrier to its healing, so much of it may not survive at room temperature. A stronger kick doesn't always leave more damage, and a narrow window of damage can be missed between the kicks that were tried, or below them.", "tests_of_the_method": "The cell's size, the friction and the rules for ending a trajectory were tested without DFT, on 180 thresholds in eight classical models of Si, diamond, SiC, GaN, CdTe, quartz and MgO, against longer runs in cells of about 4,000 atoms with no friction, and with the damage relaxed in both. Of the thresholds for any damage, 60% were the same and 86% within 20%, but 8% differed by over a factor of 1.5, and those for a vacancy and an interstitial did about as well. In the same models a search in steps of 9.5% found a lower window of damage in a tenth of the cases, a median 30% lower. The PAW files' errors at short range are from two free atoms' energy in r²SCAN, in VASP at 400 eV, less that with all electrons, in PySCF. Of 24 relaxed vacancy–interstitial pairs that were drawn at random (in Al2O3, AlN, GaAs, Ge, MgO, Si3N4, SiC, SiGe, SiO2), and run for 0.5 ps at about 250 K, 24 lasted. ", "lab_check": "In crystals of this sort these thresholds haven't been checked against measurements. In oxides, the same method's least thresholds for O came out 60% and 72% under two measured ones.", "crystal_in_r²SCAN": {"name": "Si3N4 (β-Si₃N₄ structure)", "axes_in_which_directions_are_indexed_Å": {"a": [7.602, 0.0, 0.0], "b": [-3.801, 6.584, 0.0], "c": [0.0, 0.0, 2.905]}, "volume_per_atom_Å³": 10.39, "masses_Da": {"Si": 28.08, "N": 14.01}, "shortest_distance_between_the_supercell's_images_Å": 13.2, "the_struck_atom's_bonds_Å": {"Si": [1.73, 1.73, 1.73]}, "the_struck_atom's_Bader_charge": -2.31, "mean_Bader_charges": {"Si": 3.08, "N": -2.31}}, "threshold_in_r²SCAN_for_any_lasting_damage": {"least_found": {"eV": 13.7, "direction": "about 3° off [−1 0 1 0], 50° from pointing at a bonded neighbour"}, "mean_over_random_directions": {"eV": 23.1, "standard_error_eV": 5.0, "standard_error_as_percent": 22, "directions": 6}}, "threshold_in_r²SCAN_for_a_vacancy_and_an_interstitial": {"least_found": {"eV": 15.0, "direction": "random direction 2, along [−0.17 −0.01 0.19 −1], 70° from pointing at a bonded neighbour"}, "mean_over_random_directions": {"eV": 26.5, "standard_error_eV": 5.4, "standard_error_as_percent": 21, "directions": 6}}, "by_direction_in_r²SCAN": [{"direction": "about 3° off [0 0 0 1], 87° from pointing at a bonded neighbour", "unit_vector": [-0.052, 0.007, 0.999], "for_any_lasting_damage_eV": 16.4, "for_a_vacancy_and_an_interstitial_eV": 16.4}, {"direction": "about 3° off [1 1 −2 0], 22° from pointing at a bonded neighbour", "unit_vector": [0.523, 0.851, 0.045], "for_any_lasting_damage_eV": 31.1, "for_a_vacancy_and_an_interstitial_eV": 31.1}, {"direction": "about 3° off [1 0 −1 0], 6° from pointing at a bonded neighbour", "unit_vector": [0.852, 0.521, 0.046], "for_any_lasting_damage_eV": 44.8, "for_a_vacancy_and_an_interstitial_eV": 44.8}, {"direction": "about 3° off [−1 0 1 0], 50° from pointing at a bonded neighbour", "unit_vector": [-0.89, -0.456, 0.017], "for_any_lasting_damage_eV": 13.7, "for_a_vacancy_and_an_interstitial_eV": 19.7, "doubts": ["Some of these results are doubtful; see the notes after them."], "notes_on_the_results": {"doubts": ["At 14.3 eV a site would count as empty if an atom could fill one only from 0.05 bonds nearer, so the threshold for a vacancy may rest on our rule for an empty site.", "At 18.8 eV a site would count as empty if an atom could fill one only from 0.05 bonds nearer, so the threshold for a vacancy may rest on our rule for an empty site.", "The damage at 14.3 eV lies in a narrow window, since the next stronger kick that was tried, 17.2 eV, left none."]}}, {"direction": "about 3° off the line of one of its bonds, towards that neighbour, 3° from pointing at a bonded neighbour", "unit_vector": [0.125, -0.991, 0.052], "for_any_lasting_damage_eV": 49.1, "for_a_vacancy_and_an_interstitial_eV": 53.8, "doubts": ["Some of these results are doubtful; see the notes after them."], "notes_on_the_results": {"doubts": ["At 51.4 eV a site would count as empty if an atom could fill one only from 0.05 bonds nearer, so the threshold for a vacancy may rest on our rule for an empty site.", "At 56.3 eV one of the 3 sites that count as empty has its own atom only 0.92 bonds away, so there may be one vacancy fewer."]}}, {"direction": "about 3° off the line of one of its bonds, away from that neighbour, 58° from pointing at a bonded neighbour", "unit_vector": [-0.083, 0.996, -0.033], "for_any_lasting_damage_eV": 16.4, "for_a_vacancy_and_an_interstitial_eV": 16.4}, {"direction": "random direction 1, along [−0.01 0.26 −0.26 −1], 64° from pointing at a bonded neighbour", "unit_vector": [-0.022, 0.763, -0.646], "for_any_lasting_damage_eV": 16.4, "for_a_vacancy_and_an_interstitial_eV": 16.4}, {"direction": "random direction 2, along [−0.17 −0.01 0.19 −1], 70° from pointing at a bonded neighbour", "unit_vector": [-0.528, -0.356, -0.771], "for_any_lasting_damage_eV": 15.0, "for_a_vacancy_and_an_interstitial_eV": 15.0}, {"direction": "random direction 3, along [−0.81 1 −0.19 −0.42], 18° from pointing at a bonded neighbour", "unit_vector": [-0.757, 0.646, -0.101], "for_any_lasting_damage_eV": 31.1, "for_a_vacancy_and_an_interstitial_eV": 31.1}, {"direction": "random direction 4, along [−0.73 0.22 0.51 1], 40° from pointing at a bonded neighbour", "unit_vector": [-0.924, -0.207, 0.322], "for_any_lasting_damage_eV": 15.0, "for_a_vacancy_and_an_interstitial_eV": 31.1, "note": "In this direction the damage was watched three times as long as in others, since that of one kick had healed, or seemed to change, after the usual time.", "doubts": ["Some of these results are doubtful; see the notes after them."], "notes_on_the_results": {"doubts": ["At 15.7 eV a site would count as empty if an atom could fill one only from 0.05 bonds nearer, so the threshold for a vacancy may rest on our rule for an empty site.", "At 17.2 eV a site would count as empty if an atom could fill one only from 0.05 bonds nearer, so the threshold for a vacancy may rest on our rule for an empty site.", "At 20.6 eV a site would count as empty if an atom could fill one only from 0.05 bonds nearer, so the threshold for a vacancy may rest on our rule for an empty site.", "At 24.8 eV a site would count as empty if an atom could fill one only from 0.05 bonds nearer, so the threshold for a vacancy may rest on our rule for an empty site."]}}, {"direction": "random direction 5, along [−0.96 1 −0.04 0.97], 15° from pointing at a bonded neighbour", "unit_vector": [-0.83, 0.515, 0.214], "for_any_lasting_damage_eV": 44.8, "for_a_vacancy_and_an_interstitial_eV": 49.1, "note": "In this direction the damage was watched three times as long as in others, since that of one kick had healed, or seemed to change, after the usual time.", "doubts": ["Some of these results are doubtful; see the notes after them."], "notes_on_the_results": {"doubts": ["At 46.9 eV a site would count as empty if an atom could fill one only from 0.05 bonds nearer, so the threshold for a vacancy may rest on our rule for an empty site."]}}, {"direction": "random direction 6, along [0.03 −0.27 0.24 1], 41° from pointing at a bonded neighbour", "unit_vector": [0.073, -0.754, 0.653], "for_any_lasting_damage_eV": 16.4, "for_a_vacancy_and_an_interstitial_eV": 16.4}], "structures": {"about": "Lengths are in Å, positions are Cartesian, and atoms are counted from 0.", "primitive_cell": {"symbols": ["Si", "Si", "Si", "Si", "Si", "Si", "N", "N", "N", "N", "N", "N", "N", "N"], "cell": [[7.6021, 0.0, 0.0], [-3.8011, 6.5836, 0.0], [0.0, 0.0, 2.9051]], "positions": [[-1.592, 5.0628, 2.1788], [5.3931, 1.5208, 0.7263], [3.5885, 3.9102, 0.7263], [0.2125, 2.6735, 2.1788], [1.3795, 5.431, 2.1788], [2.4215, 1.1527, 0.7263], [0.0, 4.3891, 2.1788], [3.8011, 2.1945, 0.7263], [2.3935, 0.2036, 2.1788], [1.4075, 6.38, 0.7263], [-2.428, 4.6126, 0.7263], [6.229, 1.9711, 2.1788], [2.7806, 4.409, 2.1788], [1.0204, 2.1746, 0.7263]]}, "struck_atom_of_the_primitive_cell": 6, "supercell_in_primitive_vectors": [[2, 1, 0], [1, -1, 1], [1, 0, -4]], "struck_atom_of_the_supercell": {"number": 6, "starts_at": [0.0, 4.389, 2.179]}}, "run_times": ["a leg of a r²SCAN trajectory in VASP, 236 runs (182 atoms): 207 to 5,123 s each on 32 vCPUs (AMD EPYC, Intel Xeon).", "r²SCAN relaxation after a trajectory, in VASP, 26 runs (182 atoms): 331 to 1,276 s each on 32 vCPUs (AMD EPYC, Intel Xeon)."]}